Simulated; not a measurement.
{"formula": "Ba2ZnS3", "space_group": "Pnma", "property": "surface energy and band edges", "of": {"face": "(1 0 0)", "termination": "Zn, with S at 0.37 Å beneath it as cut"}, "method": {"name": "r²SCAN+rVV10 on a slab, with HSE06 for the band edges that are marked so", "program": "dft", "known_error": "In our tests on ten faces, ionisation energies were on average 0.4 eV off in HSE06 and 0.8 in r²SCAN, and up to 1.1 and 1.7 too low (MgO), and seven faces' affinities 0.3 and 0.4 eV off on average, and up to 0.9 and 1.2; the surface energy is untested."}, "notes": ["Those differ slightly, which adds to the error of any difference between the runs, and can by itself fail a check.", "The band edges are the crystal's own, and leave out the face's states in the gap.", "The cut isn't flat, but goes round some atoms.", "The cut breaks 11.4 Ba–S (3.21 to 3.24 Å) and 3.8 Zn–S (2.33 Å) bonds per nm², for the two new faces together.", "The slab is bare and stoichiometric. A learned potential (PET-OMat) chose its cut and starting positions, from which r²SCAN+rVV10 relaxed it, with its middle held. A reconstruction may have been missed.", "The remaining notes are on the crystal's structure and ground state.", "The gap in r²SCAN+rVV10 is typically 20 to 30% too narrow, by our tests."], "structure": {"cell": {"a": 12.024, "b": 4.188, "c": 12.596}, "sites": [["Ba", "4c", 0.0114, 0.25, 0.1741], ["Ba", "4c", 0.1732, 0.25, 0.5184], ["Zn", "4c", 0.2551, 0.25, 0.804], ["S", "4c", 0.1354, 0.25, 0.9474], ["S", "4c", 0.2759, 0.25, 0.2091], ["S", "4c", 0.44, 0.25, 0.8602]], "relaxed_in": "r²SCAN+rVV10", "starting_structure": "a measured one from the Crystallography Open Database", "slab": {"atoms": 48, "thickness_A": 24.0, "surface_cell": {"a": 4.19, "b": 12.6, "gamma": 90.0}}}, "values": {"surface_energy_J_per_m2": 0.75, "ionisation_energy_eV": 5.16, "electron_affinity_eV": 2.87, "ionisation_energy_hse06_eV": 5.47, "electron_affinity_hse06_eV": 2.56, "gap_at_face_eV": 2.0, "filled_surface_states_above_valence_top_eV": 0.28, "tensile_surface_stress_averaged_over_directions_N_per_m": 0.8, "outer_atoms_move_out_from_slab_middle_A": {"Zn": -0.41}}, "ground_state": {"method": "r²SCAN+rVV10", "program": "dft", "energy_above_hull_meV_per_atom": 0, "magnetic_order": "none"}, "notes_on_the_results": {"notes": ["Another cut of this face gives 0.84 J/m²."]}, "run_times": {"this_property": ["The learned potential PET-OMat, first guess at the structure, which DFT may not use (24 atoms): 7 s on 4 vCPUs (Intel Xeon).", "The learned potential PET-OMat, screening and relaxations of candidate slabs, 3 runs (at most 128 atoms): from 30 s (1 face) to 3.5 min (14 faces) on 16 vCPUs (Intel Xeon), summing to 4.9 min.", "r²SCAN+rVV10 relaxation in a fixed cell, 8 runs (cell with vacuum): from 20 s (24 atoms, 8 k-points, 5 steps) to 2.1 min (48 atoms, 8 k-points, 5 steps) on 16 vCPUs, summing to 8.1 min.", "r²SCAN+rVV10 single point, 9 runs: from 14 s (24 atoms, 36 k-points) to 2.7 min (144 atoms, 4 k-points, cell with vacuum) on 16 vCPUs (AMD EPYC), summing to 7.3 min.", "r²SCAN+rVV10 single point, 6 runs (24 atoms): from 16 s (3 k-points, cell with vacuum) to 51 s (10 k-points, cell with vacuum) on 4 vCPUs (AMD EPYC), summing to 2.6 min.", "r²SCAN+rVV10 single point with band energies, 4 runs (cell with vacuum): from 67 s (48 atoms, 10 k-points, bands at 21 k-points) to 18 min (144 atoms, 4 k-points, bands at 12 k-points) on 16 vCPUs, summing to 22 min.", "r²SCAN+rVV10 single point with band energies, 2 runs (24 atoms, bands at 1 k-point): 18 s (12 k-points) and 27 s (24 k-points) on 4 vCPUs (AMD EPYC).", "HSE06 single point (24 atoms, 24 k-points): 36 s on 32 vCPUs (AMD EPYC).", "HSE06 single point (96 atoms, 1 k-point, cell with vacuum): 13 min on 32 vCPUs (AMD EPYC).", "HSE06 single point, 3 runs (24 atoms, 3 k-points, cell with vacuum): 1.8 to 2.3 min each on 16 vCPUs (AMD EPYC), summing to 6.0 min.", "Together these used 20 vCPU-hours.", "These runs were for 4 cuts of its faces together."]}}